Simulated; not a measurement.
{"formula": "MnGa2I2Cl6", "space_group": "C2/m", "property": "orbital make-up of the electronic states", "method": {"name": "r²SCAN+U+rVV10 (U = 1.7 eV on Mn), with Löwdin's projections of the states", "program": "our DFT code", "known_error": "In our tests on eleven compounds of Cr to Ni, VASP's U, which acts on other orbitals than our DFT code's, gave the d states 1 to 9 points more of the valence edge, in one made the lowest empty state another band's, and moved the d states' centre up by up to 0.4 eV and the anion's p down by up to 0.6 in the five where those were compared, while another choice of orbitals often changes a share by 10 to 60% of itself."}, "notes": ["Our DFT code projects the states on free atoms' orbitals, made orthogonal by Löwdin's method, and our own script averages over energy, so counts and shares are approximate.", "A shell's centre is the mean energy of the middle 80% of its filled states, over all its element's atoms, and its marks are the means around their 10% and 90% points. Its count includes its share of the bonds, so a formally empty shell has one too.", "The U lowers the filled states of the shell that it acts on and raises the empty ones, so these figures depend on its size.", "The shares of the highest filled and the lowest empty state are means over any states that are degenerate with them. Those within 0.3 eV can differ, since a flatter band nearby can outweigh that state.", "The rest of the states lies in shells that aren't named, such as most elements' outer s, or in no orbital, as between the atoms. Most metals' empty p shells aren't projected on, so their neighbours' counts and shares take in part of that weight.", "These states are calculated without spin–orbit coupling, which would split I 5p.", "The remaining notes are on the crystal's structure and ground state.", "In our tests on five chlorides and bromides, the gap in r²SCAN with a U was up to 1.5 eV too narrow.", "With spin–orbit coupling a gap in r²SCAN+U+rVV10 is usually too narrow, so it needn't be nearer the real one than the gap without.", "r²SCAN+U+rVV10 can choose the wrong magnetic order, or give one to a crystal that really has none."], "caution": "The crystal's structure or ground state is in some doubt; see the notes after the results.", "values": {"filled_shells": {"Mn 3d": {"electrons_per_atom": 5.2, "centre_eV": -3.34, "lower_mark_eV": -4.6, "upper_mark_eV": -1.3}, "Ga 4s": {"electrons_per_atom": 0.9, "centre_eV": -8.02, "lower_mark_eV": -15.7, "upper_mark_eV": -4.3}, "Ga 4p": {"electrons_per_atom": 1.6, "centre_eV": null, "lower_mark_eV": null, "upper_mark_eV": -1.8}, "I 5p": {"electrons_per_atom": 5.2, "centre_eV": -0.79, "lower_mark_eV": -3.0, "upper_mark_eV": -0.1}, "Cl 3p": {"electrons_per_atom": 5.4, "centre_eV": -2.83, "lower_mark_eV": -5.0, "upper_mark_eV": -1.5}}, "shares_within_0.3_eV_of_the_valence_band_top_percent": {"I 5p": 86, "Cl 3p": 10, "Ga 4p": 2, "Mn 3d": 1, "the rest": 1}, "shares_within_0.3_eV_of_the_conduction_band_bottom_percent": {"Ga 4s": 36, "Mn 3d": 24, "I 5p": 14, "Cl 3p": 14, "Ga 4p": 1, "the rest": 12}, "shares_of_the_highest_filled_state_percent": {"I 5p": 89, "Cl 3p": 8, "Mn 3d": 2, "Ga 4p": 1, "the rest": 1}, "shares_of_the_lowest_empty_state_percent": {"Ga 4s": 40, "Mn 3d": 16, "I 5p": 15, "Cl 3p": 14, "the rest": 15}, "other_spins_edge_below_the_valence_band_top_eV": 0.01, "other_spins_edge_above_the_conduction_band_bottom_eV": 0.17, "top_and_bottom_have_opposite_spins": true}, "structure": {"cell": {"a": 12.499, "b": 8.796, "c": 5.969, "beta": 93.29}, "sites": [["Mn", "2a", 0, 0, 0], ["Ga", "4i", 0.19, 0, 0.6276], ["I", "4i", 0.3819, 0, 0.7497], ["Cl", "4i", 0.1735, 0, 0.256], ["Cl", "8j", 0.0938, 0.191, 0.7574]], "relaxed_in": "r²SCAN+U+rVV10 (U = 1.7 eV on Mn)", "starting_structure": "a calculated one from the Open Quantum Materials Database"}, "ground_state": {"method": "r²SCAN+U+rVV10", "program": "our DFT code", "energy_above_hull_meV_per_atom": 5, "magnetic_order": "ferromagnetic", "kind_of_order_is_decided_in_this_method": false}, "notes_on_the_results": {"notes": ["Part of Ga 4p lies far down, among the s bands, which pull its lower mark down to −15.7 eV, and can pull its centre too, which comes out at −7.06 eV, so neither is given as a value.", "Energies are from the valence-band top, and states are counted down to −12 eV, or −17 for Ga 4s, Ga 4p, I 5p and Cl 3p. A shell may have gaps between its marks, so its centre is a mean and needn't be a level. Weight in a distant band can pull a mark far out, and the centre too.", "The remaining notes are on the crystal's structure and ground state.", "The magnetic order is undecided, since the lowest states are too close to rank with confidence.", "The gap depends on the order: in r²SCAN+U+rVV10 and on the same k-points, another state, with opposed spins and no net moment, has a gap that is 0.09 eV wider."]}, "run_times": {"this_property": ["Our DFT code, r²SCAN+U+rVV10 single point with density of states (11 atoms, 80 k-points, 640-point k-mesh for the density of states, spin-polarised): 77 s on 16 vCPUs (Intel Xeon)."]}}